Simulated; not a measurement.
{"formula": "K2TiSi3O9·H2O", "space_group": "P2_12_12_1", "property": "spin–orbit splittings at the band edges", "method": {"name": "r²SCAN with spin–orbit coupling", "program": "dft", "known_error": "In our tests on 11 semiconductors with no atom heavier than tellurium, r²SCAN's split-off energies were typically 5% under the measured ones (in Carrier and Wei, arXiv:cond-mat/0403409), while its gaps are usually too narrow, and its spin splittings have had only one test against measurement (Sakano et al., arXiv:1205.3005)."}, "notes": ["The bands, and so the gap, were made self-consistent with spin–orbit coupling, with no atom moved.", "Coordinates of k are in the reciprocal axes of the conventional cell.", "The remaining notes are on the crystal's structure and ground state.", "In a wide-gap oxide of Ti, V, Nb, Ta, Mo or W, the gap in r²SCAN is typically 0 to 15% below the measured edge of absorption, by our tests."], "values": {"r²SCAN_gap_without_the_coupling_eV": 4.03, "r²SCAN_gap_with_the_coupling_eV": 4.03, "valence_top_at": "near k = (0.42, 0, 0)", "conduction_bottom_at": "Γ", "valence_spin_splitting_meV": 3, "conduction_spin_splitting_meV": 0, "conduction_spin_splitting_coefficient_α_eV_Å": "under 0.05"}, "structure": {"cell": {"a": 7.14, "b": 9.902, "c": 12.958}, "sites": [["K", "4a", 0.1397, 0.2103, 0.3669], ["K", "4a", 0.2032, 0.066, 0.0784], ["Ti", "4a", 0.2393, 0.5452, 0.2897], ["H", "4a", 0.0314, 0.1527, 0.6195], ["H", "4a", 0.1677, 0.2711, 0.5966], ["Si", "4a", 0.0035, 0.1812, 0.827], ["Si", "4a", 0.0848, 0.859, 0.3329], ["Si", "4a", 0.2298, 0.4632, 0.0468], ["O", "4a", 0.0072, 0.4419, 0.261], ["O", "4a", 0.0157, 0.4036, 0.058], ["O", "4a", 0.0494, 0.3388, 0.8108], ["O", "4a", 0.0727, 0.699, 0.3128], ["O", "4a", 0.1053, 0.6175, 0.7703], ["O", "4a", 0.1256, 0.183, 0.5695], ["O", "4a", 0.1292, 0.6649, 0.5708], ["O", "4a", 0.1963, 0.096, 0.8508], ["O", "4a", 0.2255, 0.4841, 0.4328], ["O", "4a", 0.245, 0.4245, 0.6368]], "relaxed_in": "r²SCAN", "starting_structure": "a measured one from the Crystallography Open Database"}, "ground_state": {"method": "r²SCAN", "program": "dft", "energy_above_hull_meV_per_atom": 0, "magnetic_order": "none"}, "notes_on_the_results": {"notes": ["Without the coupling, neither edge is a threefold level that lies clear of the other bands, so no split-off energy is given.", "Spins at the valence edge: the band's two branches lie 3.3 meV apart. The edge lies 0.073 Å⁻¹ from the zone-boundary point k = (0.5, 0, 0), where time reversal makes them meet, and 3.3 meV higher than the band there. That is more than the splitting, so the edge has been moved by something else, and no linear coefficient describes it.", "Spins at the conduction edge: the band's two branches lie within 1 meV of each other. Near Γ they have no splitting that is linear in k, or one with a coefficient under 0.05 eV Å. The fit gives about 0.040, which is too small to be resolved here."]}, "run_times": {"this_property": ["r²SCAN+SOC single point with band energies (72 atoms, 12 k-points, with a search for the band edges over many further k-points): 8.9 min on 16 vCPUs (AMD EPYC)."]}}